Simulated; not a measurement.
{"formula": "CsPdPb2", "space_group": "Cmcm", "property": "band gap", "method": {"name": "HSE06, without phonons or spin–orbit coupling", "program": "dft", "known_error": "In our tests HSE06 closed several narrow gaps, of up to 0.3 eV, and an optical one of 0.75 eV. A zero can also be false where the real crystal has a lower symmetry."}, "structure": {"cell": {"a": 4.546, "b": 14.309, "c": 8.171}, "sites": [["Cs", "4c", 0, 0.039, 0.25], ["Pd", "4c", 0, 0.7726, 0.25], ["Pb", "8f", 0, 0.325, 0.0533]], "relaxed_in": "r²SCAN", "starting_structure": "a calculated one from the Alexandria database"}, "values": {"band_gap_eV": 0.0, "band_gap_with_spin_orbit_eV": null}, "ground_state": {"method": "r²SCAN", "program": "dft", "energy_above_hull_meV_per_atom": 2, "band_gap_eV": 0.0, "band_gap_with_spin_orbit_eV": 0.0, "magnetic_order": "none"}, "notes_on_the_results": {"notes": ["HSE06 with spin–orbit coupling wasn't run, since so plain a metal would have no gap with it either."]}, "run_times": {"this_property": ["HSE06 single point with band energies (8 atoms, 72 k-points, bands at 10 k-points): 41 s on 16 vCPUs (Intel Xeon)."]}}